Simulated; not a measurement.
{"formula": "CrOCl", "space_group": "Pmmn", "property": "the elastic constants, and the bulk, shear and Young's moduli, in a hybrid", "method": {"name": "small strains in a hybrid, starting from the crystal as relaxed in r²SCAN0", "program": "dft", "run_in": "r²SCAN0", "as_run": ["The DFT code strained the relaxed crystal in r²SCAN0. Its stresses aren't corrected for its coarse k-mesh, since we make no such correction for a magnetic insulator."], "by_quantity": ["bulk modulus: r²SCAN0, Hill's mean"], "in_general": "The crystal is strained slightly along each independent direction, in the hybrid that relaxed it and its own magnetic order. Each cell's atoms are relaxed on a coarse k-mesh, and r²SCAN's change of stress on a fine one corrects for that, except in a magnetic or correlated insulator, or where a strain nearly closes r²SCAN's gap. The moduli are Hill's means at 0 K. The DFT code relaxes the crystal and each strained cell's atoms, and gives the stresses. Our own scripts combine them and fit the constants."}, "notes": ["The DFT code strained the relaxed crystal in r²SCAN0. Its stresses aren't corrected for its coarse k-mesh, since we make no such correction for a magnetic insulator."], "caution": "Some of these results are doubtful; see the notes after them.", "structure": {"origin_choice": 2, "cell": {"a": 3.183, "b": 3.847, "c": 8.038}, "sites": [["Cr", "2a", 0.25, 0.25, 0.1033], ["O", "2b", 0.25, 0.75, 0.0509], ["Cl", "2b", 0.25, 0.75, 0.6864]], "relaxed_in": "r²SCAN0", "starting_structure": "a calculated one from the Materials Project"}, "values": {"bulk_modulus_in_GPa": 38, "shear_modulus_in_GPa": 27, "Young's_modulus_in_GPa": 66}, "notes_on_the_results": {"notes": ["Elastic constants in GPa (atoms relaxed under strains of about 1%, x along a and y in the plane of a and b): C₁₁ = 198, C₁₂ = 32.7, C₁₃ = 5.8, C₂₂ = 262, C₂₃ = 4.8, C₃₃ = 14.2, C₄₄ = 5.2, C₅₅ = 6.4, C₆₆ = 66.5.", "A polycrystal, by Hill's mean: bulk modulus 38.0 GPa, shear modulus 27.4 GPa, Young's modulus 66.4 GPa, Poisson's ratio 0.21. The crystal is so anisotropic that the mean is only a rough guide, since Reuss's and Voigt's bounds put the bulk modulus between 13.6 and 62.4 GPa and the shear modulus between 10.5 and 44.4 GPa."]}, "run_times": {"this_calculation": ["r²SCAN0 relaxation in a fixed cell for the elastic constants, 7 runs (6 atoms, 64 k-points, spin-polarised): from 14 s (2 steps) to 27 s (6 steps) on 16 vCPUs (AMD EPYC), summing to 2.5 min."]}}